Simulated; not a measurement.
{"formula": "Sc3S2", "space_group": "R-3m", "property": "Raman spectrum", "method": {"name": "harmonic modes at Γ, from force constants by displacements in r²SCAN", "program": "The DFT code, with our own scripts for the modes and their symmetries", "known_error": "In our tests on 8 metals, half of 23 measured Raman lines were met within 2.1%, but three were 13 to 15% off."}, "notes": ["Only a few kinds of bond are examined in naming a mode's motion, so it may also stretch others.", "The lines' areas aren't calculated.", "Scattering by magnons is left out.", "The k-points can move a metal's low modes far: in our tests a denser mesh raised one by half in one metal, and made a large imaginary one real in another."], "caution": "Some of these results are doubtful; see the notes after them.", "values": {"lines_allowed_by_symmetry": 4, "strongest_line_cm-1": null, "strongest_line_percent_of_area": null, "strongest_line_efficiency_1e-9_per_cm_per_sr": null, "total_efficiency_1e-9_per_cm_per_sr": null, "lines": [{"frequency_cm-1": 123, "symmetry": "Eg", "kinetic_energy_and_motion": "Sc 82%, S 18%"}, {"frequency_cm-1": 205, "symmetry": "A1g", "kinetic_energy_and_motion": "Sc 89%"}, {"frequency_cm-1": 295, "symmetry": "Eg", "kinetic_energy_and_motion": "S 82%, Sc 18%; stretches Sc–S"}, {"frequency_cm-1": 312, "symmetry": "A1g", "kinetic_energy_and_motion": "S 89%; stretches Sc–S"}], "optical_modes_by_where_symmetry_allows_them": {"Raman": "2A1g + 2Eg", "infrared": "2A2u + 2Eu"}}, "structure": {"cell": {"a": 3.587, "c": 26.326}, "sites": [["Sc", "3a", 0, 0, 0], ["Sc", "6c", 0, 0, 0.2157], ["S", "6c", 0, 0, 0.392]], "relaxed_in": "r²SCAN", "starting_structure": "a calculated one from the Alexandria database"}, "ground_state": {"method": "r²SCAN", "program": "dft", "energy_above_hull_meV_per_atom": 8, "magnetic_order": "ferromagnetic"}, "notes_on_the_results": {"notes": ["In r²SCAN the crystal has no gap, so any laser would be in resonance.", "The forces are far from proportional to the displacements, so these frequencies are rough.", "A separate calculation of its harmonic spectrum, by frozen waves, found no imaginary mode at its own wavevectors.", "The remaining notes are on the crystal's structure and ground state.", "DFT often gives a metal weak moments that the real one lacks, so this one's may not be real."]}, "run_times": {"this_property": ["r²SCAN finite-difference Γ-point phonons with their ground state (5 atoms, 968 k-points, spin-polarised): 8.0 min on 16 vCPUs (Intel Xeon)."]}}